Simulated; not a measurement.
{"formula": "Cs2TeI6", "space_group": "Fm-3m", "property": "electric field gradients and quadrupole couplings", "method": {"name": "r²SCAN+rVV10", "program": "dft", "known_error": "In our tests on 74 crystals, 83 quadrupole couplings of various elements lay typically 10% from the measured ones, and within 25% four times in five, though small ones can be far off."}, "notes": ["The gradients are for atoms at rest. Vzz is the tensor's principal value of largest size. A coupling is the size of eQVzz/h, for the isotope's tabulated quadrupole moment Q (Stone, IAEA, INDC(NDS)-0833, 2021).", "Spin–orbit coupling is left out, which can move the gradients at and beside Te and I. In our tests it moved some heavy elements' by next to nothing, and Bi's in Bi₂Se₃ by over half.", "The remaining notes are on the crystal's structure and ground state.", "The gap of a halide in r²SCAN+rVV10 is typically 25 to 35% too narrow, by our tests.", "With spin–orbit coupling a gap in r²SCAN+rVV10 is usually too narrow, so it needn't be nearer the real one than the gap without."], "structure": {"cell": {"a": 11.683}, "sites": [["Cs", "8c", 0.25, 0.25, 0.25], ["Te", "4a", 0, 0, 0], ["I", "24e", 0.252, 0, 0]], "relaxed_in": "r²SCAN+rVV10", "starting_structure": "a calculated one from the Materials Project"}, "values": {"sites": {"Cs": {"Vzz_1e21_V_per_m2": 0.0}, "Te": {"Vzz_1e21_V_per_m2": 0.0}, "I": {"Vzz_1e21_V_per_m2": 60.3, "asymmetry": 0.0, "Vzz_axis": "along ⟨100⟩ (towards a neighbouring Te)", "isotope": "127I", "quadrupole_coupling_size_MHz": 1003, "highest_NQR_line_MHz": 301}}}, "ground_state": {"method": "r²SCAN+rVV10", "program": "dft", "energy_above_hull_meV_per_atom": 0, "magnetic_order": "none"}, "notes_on_the_results": {"notes": ["Among the atoms of I, Vzz lies along 3 different directions.", "By Löwdin's projections, I's p orbital along the axis of Vzz holds 1.48 electrons, and the two across it 1.88 each on average. These counts move charge from anions to cations, so they compare only between sites with like neighbours, and to about 0.03 electron. In our tests such counts followed large changes of a gradient, but not always those of about 10%."]}, "run_times": {"this_property": ["r²SCAN+rVV10 single point with electric field gradients (9 atoms, 5×5×5 k-mesh): 16 s on 4 vCPUs (AMD EPYC).", "r²SCAN+rVV10 single point (9 atoms, 5×5×5 k-mesh): 17 s on 4 vCPUs (AMD EPYC).", "Together these used 2.2 vCPU-minutes."]}}